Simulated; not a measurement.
{"formula": "Ba8IrPdPt2", "space_group": "Cmmm", "property": "relaxed structure and formation energy", "method": {"name": "r²SCAN", "program": "our DFT code", "known_error": "On alloys and other crystals with few anions or none in our tests, it missed measured formation enthalpies by 0.05 eV per atom and volumes by 1.5% on average. Its competing phases and elements may have used any of our builds. Put on one zero, their energies agreed within 0.13 meV per atom in nine of ten, but about one magnetic run in fifty ended in another state."}, "notes": ["A learned potential took the relaxation's first steps, and DFT finished it. No distortion of lower symmetry was looked for, except any that an order of spins or orbitals brings, so the crystal may be unstable against one.", "The values with spin–orbit coupling rest on a further run, with no atom moved. All the others leave it out. In our tests on six compounds, our DFT code and VASP differed by 0.01 eV per atom on average in the coupling's effect on the formation energy.", "The hull is built from a list of measured and predicted phases of these elements, in the same method. Most of those were relaxed by a learned potential and then loosely by DFT, which in a few left the potential's cell as it was.", "In our tests the cohesive energies of 22 transition metals missed by 0.4 eV per atom on average, and a compound carries its elements' errors in proportion.", "The states at the Fermi level are averaged over about 0.1 eV.", "A label such as Ba1 counts that element's sites, in the structure's order.", "The formation energy is relative to bcc Ba, fcc Ir, fcc Pd (ferromagnetic in r²SCAN, unlike the real metal; the moments lower that metal by about 10 meV per Pd atom) and fcc Pt.", "Our list of phases has no other structure of this formula, so none was compared."], "values": {"formation_energy_eV_per_atom": -0.523, "energy_above_hull_meV_per_atom": 18, "cohesive_energy_eV_per_atom": 3.76, "band_gap_eV": 0.0, "states_at_fermi_level_per_eV_per_atom": 0.41, "unenhanced_sommerfeld_coefficient_mJ_per_K2_per_mol_of_atoms": 0.97, "density_g_per_cm3": 5.73, "volume_Å3_per_atom": 43.14, "magnetic_order": "none", "formation_energy_with_spin_orbit_eV_per_atom": -0.485, "band_gap_with_spin_orbit_eV": 0.0, "states_at_fermi_level_with_spin_orbit_per_eV_per_atom": 0.42, "dimensions_of_bonding": 3, "is_polar": false, "nearest_neighbours_Å": {"Ba–Ir": 3.06, "Ba–Pt": 3.12, "Ba–Pd": 3.19}, "neighbours": {"Ba1": "1 Ir at 3.10 Å and 2 Pt at 3.17 Å", "Ba2": "2 Pt at 3.12 Å and 1 Pd at 3.21 Å", "Ba3": "1 Ir at 3.06 Å, 1 Pd at 3.19 Å and 1 Pt at 3.19 Å", "Ir": "6 Ba (4 at 3.06 and 2 at 3.10 Å) [octahedron, angles 87 to 93°]", "Pd": "6 Ba (4 at 3.19 and 2 at 3.21 Å) [octahedron, angles 82 to 98°]", "Pt": "6 Ba (2 at 3.12, 2 at 3.17 and 2 at 3.19 Å) [octahedron, angles 83 to 95°]"}, "lowest_mixture_of_other_formulas": [{"formula": "Ba2Pt", "space_group": "R-3m", "share_of_atoms": 0.286, "formation_energy_eV_per_atom": -0.723, "structure_is_from": "Alexandria"}, {"formula": "Ba3Pt", "space_group": "R-3", "share_of_atoms": 0.286, "formation_energy_eV_per_atom": -0.579, "structure_is_from": "our own calculations"}, {"formula": "Ba2Pd", "space_group": "R3m", "share_of_atoms": 0.25, "formation_energy_eV_per_atom": -0.452, "structure_is_from": "OQMD"}, {"formula": "Ba8Ir7", "space_group": "P-6m2", "share_of_atoms": 0.179, "formation_energy_eV_per_atom": -0.312, "structure_is_from": "our own calculations"}], "energy_above_that_mixture_meV_per_atom": 18}, "structure": {"cell": {"a": 10.567, "b": 10.579, "c": 9.262}, "sites": [["Ba", "4g", 0.2933, 0, 0], ["Ba", "4h", 0.3035, 0, 0.5], ["Ba", "8n", 0, 0.1984, 0.2407], ["Ir", "2a", 0, 0, 0], ["Pd", "2d", 0, 0, 0.5], ["Pt", "4l", 0, 0.5, 0.2486]], "relaxed_in": "r²SCAN", "before_relaxation": {"source": "a calculated one from the Alexandria database", "space_group": "P2/m", "cell": {"a": 7.466, "b": 9.355, "c": 7.575, "beta": 90.1}, "sites": [["Ba", "2m", 0.271, 0, 0.3168], ["Ba", "2n", 0.2807, 0.5, 0.3258], ["Ba", "4o", 0.2211, 0.2413, 0.823], ["Ir", "1a", 0, 0, 0], ["Pd", "1b", 0, 0.5, 0], ["Pt", "2l", 0.5, 0.2486, 0.5]]}}, "notes_on_the_results": {"notes": ["The crystal's relaxation began in space group P2/m with 12 atoms in the primitive cell, and ended within 0.03 Å of the higher symmetry of space group Cmmm.", "No lower state came from starting with parallel spins."]}, "run_times": {"relaxation_and_ground_state": ["The learned potential PET-MAD, first guess at the structure, which DFT may not use (12 atoms): 11 s on 4 vCPUs (Intel Xeon).", "Our DFT code, r²SCAN single point, 2 runs (12 atoms): 24 s (72 k-points, light settings) and 70 s (24 k-points, spin-polarised) on 4 vCPUs (AMD EPYC).", "Our DFT code, r²SCAN single point, 2 runs (12 atoms, 72 k-points, spin-polarised, light settings): 16 to 17 s each on 16 vCPUs (AMD EPYC).", "Our DFT code, r²SCAN relaxation, 3 runs (12 atoms): from 15 s (72 k-points, 2 steps) to 23 s (200 k-points, 2 steps) on 16 vCPUs (AMD EPYC), summing to 59 s.", "Our DFT code, r²SCAN single point with band energies (12 atoms, 96 k-points, bands at 164 k-points): 31 s on 16 vCPUs (Intel Xeon).", "Our DFT code, r²SCAN single point with density of states (12 atoms, 32 k-points, 256-point k-mesh for the density of states): 17 s on 16 vCPUs (AMD EPYC).", "Our DFT code, r²SCAN+SOC single point with density of states (12 atoms, 32 k-points, 256-point k-mesh for the density of states): 56 s on 16 vCPUs (AMD EPYC).", "Together these used 59 vCPU-minutes."]}}